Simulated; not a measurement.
{"formula": "K2NaPuF8", "space_group": "I4/mmm", "property": "electric field gradients and quadrupole couplings", "method": {"name": "r²SCAN+U (U = 1 eV on Pu)", "program": "dft", "known_error": "In our tests on 74 crystals, none a known magnet or with a U, 83 quadrupole couplings lay typically 10% from the measured ones, but small ones can be far off, and in four salts with nearly degenerate d orbitals Fe's Mössbauer splittings were mostly 1.6 to 3 times too large."}, "notes": ["The gradients are for atoms at rest. Vzz is the tensor's principal value of largest size. A coupling is the size of eQVzz/h, for the isotope's tabulated quadrupole moment Q (Stone, IAEA, INDC(NDS)-0833, 2021).", "Spin–orbit coupling is left out, which can move the gradients at and beside Pu. In our tests it moved some heavy elements' by next to nothing, and Bi's in Bi₂Se₃ by over half.", "The gradients are those of the magnetic state, whose order, uneven filling of the orbitals or slight distortion can give a site a gradient or an asymmetry that the structure's symmetry forbids. Where it makes a site's atoms differ, the largest is given. An NQR line leaves out the hyperfine field of that order, which would split it.", "The remaining notes are on the crystal's structure and ground state.", "With spin–orbit coupling a gap in r²SCAN+U is usually too narrow, so it needn't be nearer the real one than the gap without.", "r²SCAN+U can choose the wrong magnetic order, or give one to a crystal that really has none."], "caution": "The crystal's structure or ground state is in some doubt; see the notes after the results.", "values": {"sites": {"K": {"Vzz_1e21_V_per_m2": -2.61, "asymmetry": 0.0, "isotope": "39K", "quadrupole_coupling_size_MHz": 3.8, "highest_NQR_line_MHz": 1.9}, "Na": {"Vzz_1e21_V_per_m2": 0.55, "asymmetry": 0.0, "Vzz_axis": "along c", "isotope": "23Na", "quadrupole_coupling_size_MHz": 1.38, "highest_NQR_line_MHz": 0.691}, "Pu": {"Vzz_1e21_V_per_m2": null}, "F": {"Vzz_1e21_V_per_m2": 8.46, "asymmetry": 0.16}}}, "structure": {"cell": {"a": 5.557, "c": 12.05}, "sites": [["K", "4d", 0, 0.5, 0.25], ["Na", "2a", 0, 0, 0], ["Pu", "2b", 0, 0, 0.5], ["F", "16m", 0.2275, 0.2275, 0.3964]], "relaxed_in": "r²SCAN+U (U = 1 eV on Pu)", "starting_structure": "a calculated one, made by putting other elements into a structure from the Materials Project or the Crystallography Open Database and relaxing it with the learned potential PET-OMat"}, "ground_state": {"method": "r²SCAN+U", "program": "dft", "energy_above_hull_meV_per_atom": 16, "magnetic_order": "ferromagnetic", "kind_of_order_is_decided_in_this_method": false}, "notes_on_the_results": {"notes": ["In 10²¹ V/m², Vzz comes out as +4.19 (asymmetry 0.00) at Pu. That isn't given as a value, since the f shell may be partly filled, and this calculation can't be relied on for which of its orbitals are filled.", "The remaining notes are on the crystal's structure and ground state.", "The ground state's moments on plutonium are the spins alone, without the orbital moments that spin–orbit coupling brings. The real moments on plutonium, and their order, may be quite different, or they may vanish.", "The magnetic order is undecided, since the lowest states are too close to rank with confidence.", "The gap depends on the order: in r²SCAN+U and on the same k-points, another state, with opposed spins and no net moment, has a gap that is 0.09 eV wider.", "The electrons with a U may settle in several states, and this is the lowest that a search found in this cell."]}, "run_times": {"this_property": ["r²SCAN+U single point with electric field gradients (12 atoms, 256 k-points, spin-polarised): 46 s on 4 vCPUs (Intel Xeon)."]}}